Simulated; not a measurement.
{"formula": "InGa7As8", "space_group": "F-43m", "property": "self-trapping of a carrier as a small polaron", "of": {"carrier": "hole"}, "method": {"name": "r²SCAN supercell at one k-point, searched from several distortions in PBEsol, with the carrier's self-interaction avoided by taking its energy from an orbital of the distorted, neutral cell and its forces from a run with a twentieth of it", "program": "VASP 6.6.1, with our DFT code for the permittivities", "known_error": "In 34 cases in oxides and halides, of which only three were free holes, it agreed with measurement on whether a carrier traps itself."}, "notes": ["A starting distortion around a single atom was calculated for As and Ga, and for no other element.", "Only a few of the crystal's bonds and sites were distorted, so a trap elsewhere isn't ruled out."], "values": {"trapping_energy_eV": 0.0}, "structure": {"cell": {"a": 11.448}, "sites": [["In", "4a", 0, 0, 0], ["Ga", "4b", 0.5, 0.5, 0.5], ["Ga", "24g", 0.0001, 0.25, 0.25], ["As", "16e", 0.1298, 0.1298, 0.1298], ["As", "16e", 0.625, 0.625, 0.625]], "relaxed_in": "r²SCAN", "starting_structure": "an ordered model of a disordered alloy, made by putting other elements into a structure from the Materials Project or the Crystallography Open Database and relaxing it with the learned potential PET-OMat"}, "ground_state": {"method": "r²SCAN", "program": "our DFT code", "energy_above_hull_meV_per_atom": 14, "magnetic_order": "none"}, "notes_on_the_results": {"notes": ["The supercell has 64 atoms, and its images lie 11.4 Å apart. In that cell, at one mean-value k-point, away from Γ, VASP relaxed four starting distortions with PBEsol, in which none bound the hole, and then the likeliest of them with r²SCAN. In r²SCAN, at that k-point, the undistorted cell's highest filled orbital is 72% on As, 22% on Ga and 6% on In, counting only what lies within spheres about the atoms.", "No self-trapped hole was found. From the likeliest starting structure it spread too far to count as localised in both functionals, even when the forces that it exerts on the atoms were artificially increased. So the trapping energy is given as 0. A large polaron, wider than the cell, isn't ruled out.", "The remaining notes are on the crystal's structure and ground state.", "At its size, the gap in r²SCAN is typically 20 to 40% too narrow, by our tests, and can be under half the real one."]}, "run_times": {"this_property": ["Our DFT code, r²SCAN single point (16 atoms, 3×3×3 k-mesh): 6 s on 4 vCPUs (AMD EPYC).", "Our DFT code, r²SCAN DFPT Γ-point phonons, permittivity and Born charges with their ground state (16 atoms, 5×5×5 k-mesh, 5×5×5 k-mesh for the density and further k-points of its own for the field's response): 1.9 min on 16 vCPUs (AMD EPYC)."]}}